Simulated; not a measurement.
{"formula": "Be2SiO4", "space_group": "R-3", "property": "the elastic constants, and the bulk, shear and Young's moduli", "method": {"name": "small strains, starting from the crystal as relaxed in revPBE", "program": "our DFT code", "run_in": "revPBE", "as_run": ["Our DFT code strained the relaxed crystal, in revPBE."], "in_general": "The cell is strained slightly along each independent direction, its atoms are relaxed, and the elastic constants are read from the stresses, in the ground state's own method and magnetic order. The moduli are Hill's means for a dense polycrystal at 0 K. They say how a perfect crystal gives at first, and nothing of when it yields or breaks. Our DFT code, VASP or ABINIT gives the forces and stresses, and our own scripts fit the constants to them. Outside our DFT code they also relax the atoms, and they correct VASP's stress for its cutoff."}, "notes": ["Our DFT code strained the relaxed crystal, in revPBE."], "values": {"bulk_modulus_in_GPa": 167, "shear_modulus_in_GPa": 94, "Young's_modulus_in_GPa": 239}, "structure": {"cell": {"a": 12.653, "c": 8.369}, "sites": [["Be", "18f", 0.0153, 0.2097, 0.4156], ["Be", "18f", 0.0165, 0.2111, 0.0844], ["Si", "18f", 0.0153, 0.211, 0.75], ["O", "18f", -0.0003, 0.6668, 0.5835], ["O", "18f", 0.0859, 0.2081, 0.5851], ["O", "18f", 0.0875, 0.2092, 0.2497], ["O", "18f", 0.0867, 0.2091, 0.9151]], "relaxed_in": "revPBE", "starting_structure": "a measured one from the Crystallography Open Database"}, "notes_on_the_results": {"notes": ["Elastic constants in GPa (atoms relaxed under strains of about 1%, x along a and y in the plane of a and b): C₁₁ = 297, C₁₂ = 120, C₁₃ = 79.0, C₃₃ = 356, C₄₄ = 84.2, C₁₄ = 0.2, C₁₅ = 0.0.", "A polycrystal, by Hill's mean: bulk modulus 167 GPa, shear modulus 94.5 GPa, Young's modulus 239 GPa, Poisson's ratio 0.26."]}, "run_times": {"this_calculation": ["Our DFT code, revPBE relaxation in a fixed cell for the elastic constants, 5 runs (42 atoms, 4×4×4 k-mesh): from 11 s (3 steps) to 31 s (4 steps) on 16 vCPUs, summing to 1.9 min."]}}